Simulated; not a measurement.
{"formula": "PtSe2", "space_group": "Cmcm", "property": "Bader charges", "method": {"name": "r²SCAN, with Bader's analysis of the density", "program": "our DFT code", "known_error": "In our tests on over 100 crystals, our DFT code's and VASP's mean charges of an element differed by 0.01 e in the median, and by about 0.3 e at most, in perchlorates, where our DFT code's match a calculation with all the electrons."}, "notes": ["A Bader charge is not an oxidation state: in a salt it's usually smaller, and in an alloy it also counts how the atoms share the space.", "Our own script averages the atoms' charges, and gives any maximum of the density on a bond between two like atoms of a non-metal or metalloid to those atoms.", "Electrons between the atoms, as in an electride, count as an atom's unless the density has a maximum there.", "The values leave out spin–orbit coupling."], "values": {"mean_charges_e": {"Pt": 0.1, "Se": -0.05}, "mean_basin_volumes_Å3": {"Pt": 18.7, "Se": 21.0}}, "structure": {"cell": {"a": 3.706, "b": 12.233, "c": 5.359}, "sites": [["Pt", "4c", 0, 0.1652, 0.25], ["Se", "4c", 0, 0.5287, 0.25], ["Se", "4c", 0, 0.8019, 0.25]], "relaxed_in": "r²SCAN", "starting_structure": "a calculated one from the Alexandria database"}, "ground_state": {"method": "r²SCAN", "program": "our DFT code", "energy_above_hull_meV_per_atom": 113, "magnetic_order": "none"}, "notes_on_the_results": {"notes": ["The remaining notes are on the crystal's structure and ground state.", "The crystal lies 113 meV per atom above another structure of this formula, a measured one (COD 1539198) in space group P-3m1."]}, "run_times": {"this_property": ["Our DFT code, r²SCAN single point with Bader charges (6 atoms, 756 k-points): 17 s on 4 vCPUs (AMD EPYC)."]}}